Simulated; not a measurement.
{"formula": "FeOsTe4", "space_group": "P2/m", "property": "orbital make-up of the electronic states", "method": {"name": "r²SCAN, with Löwdin's projections of the states", "program": "our DFT code", "known_error": "In our tests on 61 crystals, our DFT code and VASP agreed within 0.05 eV on a centre and 1 point on a share nine times in ten, but another choice of orbitals often changes a share by 10 to 60% of itself, and typically moves a centre by 0.1 eV, or by 0.3 for an early metal's d and 0.7 for a metal's p."}, "notes": ["Our DFT code projects the states on free atoms' orbitals, made orthogonal by Löwdin's method, and our own script averages over energy, so counts and shares are approximate.", "A shell's centre is the mean energy of the middle 80% of its filled states, over all its element's atoms, and its marks are the means around their 10% and 90% points. Its count includes its share of the bonds, so a formally empty shell has one too.", "Energies are from the valence-band top, and states are counted down to −12 eV, or −17 for Te 5s and Te 5p. A shell may have gaps between its marks, so its centre is a mean and needn't be a level. Weight in a distant band can pull a mark far out, and the centre too.", "The shares of the highest filled and the lowest empty state are means over any states that are degenerate with them. Those within 0.3 eV can differ, since a flatter band nearby can outweigh that state.", "The rest of the states lies in shells that aren't named, such as most elements' outer s, or in no orbital, as between the atoms. Most metals' empty p shells aren't projected on, so their neighbours' counts and shares take in part of that weight.", "These states are calculated without spin–orbit coupling, which would split Os 5d and Te 5p."], "caution": "The crystal's structure or ground state is in some doubt; see the notes after the results.", "values": {"filled_shells": {"Fe 3d": {"electrons_per_atom": 7.1, "centre_eV": -1.39, "lower_mark_eV": -3.5, "upper_mark_eV": -0.7}, "Os 5d": {"electrons_per_atom": 7.3, "centre_eV": -2.39, "lower_mark_eV": -5.2, "upper_mark_eV": -0.8}, "Te 5s": {"electrons_per_atom": 1.8, "centre_eV": -12.05, "lower_mark_eV": -13.6, "upper_mark_eV": -8.4}, "Te 5p": {"electrons_per_atom": 4.1, "centre_eV": -3.95, "lower_mark_eV": -6.7, "upper_mark_eV": -1.5}}, "shares_within_0.3_eV_of_the_valence_band_top_percent": {"Te 5p": 45, "Fe 3d": 26, "Os 5d": 23, "Te 5s": 1, "the rest": 5}, "shares_within_0.3_eV_of_the_conduction_band_bottom_percent": {"Fe 3d": 55, "Te 5p": 26, "Te 5s": 9, "Os 5d": 7, "the rest": 3}, "shares_of_the_highest_filled_state_percent": {"Te 5p": 66, "Os 5d": 17, "Fe 3d": 11, "the rest": 6}, "shares_of_the_lowest_empty_state_percent": {"Fe 3d": 73, "Te 5s": 11, "Os 5d": 10, "Te 5p": 5, "the rest": 1}}, "structure": {"cell": {"a": 5.296, "b": 3.983, "c": 6.346, "beta": 89.8}, "sites": [["Fe", "1a", 0, 0, 0], ["Os", "1h", 0.5, 0.5, 0.5], ["Te", "2m", 0.2177, 0, 0.6396], ["Te", "2n", 0.2722, 0.5, 0.1306]], "relaxed_in": "r²SCAN", "starting_structure": "a calculated one from the Open Quantum Materials Database"}, "ground_state": {"method": "r²SCAN", "program": "our DFT code", "energy_above_hull_meV_per_atom": 23, "magnetic_order": "none"}, "notes_on_the_results": {"notes": ["The remaining notes are on the crystal's structure and ground state.", "Without spin–orbit coupling, a narrow gap in r²SCAN of a compound of Sb, Te, Hg or Tl can be too wide as well as too narrow."]}, "run_times": {"this_property": ["Our DFT code, r²SCAN single point with density of states (6 atoms, 240 k-points, 1,386-point k-mesh for the density of states): 23 s on 16 vCPUs (Intel Xeon)."]}}